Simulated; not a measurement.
{"formula": "Cs3B6H12Se4Br", "space_group": "P6_3mc", "property": "point defect", "of": {"defect": "B on Se's site", "site": ["Se", "6c", 0.2258, 0.7742, 0.5969]}, "method": {"name": "r²SCAN supercell at one k-point, searched from several starting structures in PBEsol, corrected for its size, and set against HSE06's band edges", "program": "VASP 6.6.1, with our DFT code for the band edges and the permittivity, and pydefect 0.10.1 for the correction", "known_error": "This sort of defect wasn't checked systematically, but donors' levels deeper than 0.1 eV were 0.4 eV from measured ones on average, and anion vacancies' 0.6 eV, and localised holes were up to 0.8 eV too deep; formation energies were 0.5 eV off for Schottky and Frenkel pairs, nearly all in halides, and a like calculation of neutral oxygen vacancies was 0.8 eV off."}, "notes": ["Charges from +1 to −3 were calculated, in a supercell of 104 atoms whose images lie 10.7 Å apart. There, at one mean-value k-point, away from Γ, VASP relaxed 19 defect structures with PBEsol, and then, with r²SCAN, the best at each charge that the defect held. A relaxation stops, often at its first step in the second functional, once it is predicted to gain under 4 meV more in the first or 8 meV in the second, and that gain is counted. One that runs out of steps may have up to 50 meV left. The size correction (after Kumagai and Oba) uses a static permittivity of 5.4 to 5.9 by axis.", "The remaining notes are on the crystal's structure and ground state.", "The gap in r²SCAN is typically 20 to 30% too narrow, by our tests."], "caution": "Some of these results are doubtful; see the notes after them.", "structure": {"cell": {"a": 10.721, "c": 8.887}, "sites": [["Cs", "6c", 0.1558, 0.8442, 0], ["B", "6c", 0.2308, 0.7692, 0.3657], ["B", "6c", 0.4363, 0.5637, 0.6689], ["H", "6c", 0.4338, 0.5662, 0.8046], ["H", "6c", 0.4963, 0.5037, 0.6174], ["H", "12d", 0.1076, 0.4044, 0.3236], ["Se", "2b", "1/3", "2/3", 0.2765], ["Se", "6c", 0.2258, 0.7742, 0.5969], ["Br", "2a", 0, 0, 0.254]], "relaxed_in": "r²SCAN", "starting_structure": "a calculated one from the Materials Project"}, "values": {"host_band_gap_eV": 5.62, "stable_charges": [1, 0, -1], "transition_levels": [{"charges": "+1/0", "above_valence_band_eV": null, "below_conduction_band_eV": null}, {"charges": "0/-1", "above_valence_band_eV": 3.37, "below_conduction_band_eV": 2.25, "kind": "hole localised at the defect"}], "formation_energy_with_fermi_level_at_valence_band_top_eV": {"+1": 0.43, "0": 2.4, "-1": 5.77, "-2": 11.43, "-3": 17.37}, "formation_energy_with_fermi_level_in_mid_gap_eV": 2.4, "growth_for_these_energies": {"chemical_potentials_from_elements_at_0_K_eV": {"B": -0.4, "Se": -0.09}, "in_equilibrium_with": ["solid CsBr from the Materials Project", "solid Cs₃(B₁₂H₁₂)Br from the Materials Project", "solid BSe₂ from the Materials Project", "solid Cs₄B₉Se₉ from the Materials Project"]}, "unpaired_electrons": {"+1": 0, "0": 1, "-1": 0}, "capture_of_a_carrier": {"charge_before": 0, "captures": "electron", "zero_phonon_line_eV": 2.25, "relaxation_energy_eV": 0.72, "mean_phonon_energy_meV": 86, "huang_rhys_factor": null, "classical_barrier_to_nonradiative_capture_eV": 0.81, "emission_peak_if_radiative_eV": 1.53, "emission_width_at_300_K_eV": 0.61}}, "ground_state": {"method": "r²SCAN", "program": "our DFT code", "energy_above_hull_meV_per_atom": 0, "magnetic_order": "none"}, "notes_on_the_results": {"notes": ["Aligned by the mean electrostatic potential, HSE06's valence-band top lies 0.38 eV below r²SCAN's, and its conduction-band bottom 0.23 eV above r²SCAN's, whose gap is 5.01 eV with the supercell's settings. Unless it is said below, a deep level stays put while those edges move, so its depth changes by that edge's shift.", "The level (+1/0) isn't settled, since if the localised hole comes out too deep, it comes out too near the valence band. The crossing (+1/−1) doesn't depend on that, and lies 2.67 eV above the valence-band top. At the level (0/−1) the hole is localised on and around one B (one with 1 H and 1 Se neighbours). Its energy is taken from the orbital that it empties, in the distorted cell with that orbital filled, since r²SCAN would spread it out, and moves with the valence-band top from r²SCAN to HSE06.", "At a charge of −1, it has 2 H at 1.23 to 1.44 Å and 3 B at 1.71 to 1.89 Å, where Se had 3 B at 2.06 Å, and one H atom has moved 3.1 Å off its site. At a charge of +1, it has 3 H at 1.19 to 1.34 Å and 3 B at 1.71 to 1.74 Å, where Se had 3 B at 2.06 Å, and lies 0.7 Å off the site, and one H atom has moved 3.6 Å off its site. At a charge of 0 the defect has the localised hole. 40% of its orbital is on one B, with 36% in all on two more B nearby. The first B's bond to H, of 1.21 Å, shortens by 0.01 Å, and its bond to Se, of 2.10 Å, shortens by 0.05 Å.", "At a charge of −3 it or the atoms near it can rearrange, but the best such structure that was found misses being stable by 0.35 eV where it comes nearest: it has 3 B at 1.59 to 1.71 Å, where Se had 3 B at 2.06 Å, and one B atom has moved 0.9 Å off its site.", "By these energies the crystal can't form from Br₂ and H₂ at 1000 K and 1 bar (−1.08 eV for Br and −0.71 eV for H), so the growth that needs the least of those gases is taken, whether or not it is the best.", "At a charge of 0 the defect can capture an electron from the conduction-band bottom, which frees 2.25 eV. The atoms then move, by 5.2 amu^½ Å in mass-weighted distance, and give 0.72 eV to phonons, so the emission peaks at 1.53 eV. Of that relaxation, 0.22 eV is the correction for the cell's size, mostly for the ions' polarisation beyond it. The motion and its forces are only those within the cell. By the forces that set off that motion, the phonons' mean energy is 86 meV, and so the Huang–Rhys factor is 8.4. That makes the band 0.59 eV wide at half its height in the cold, and 0.61 eV at 300 K. The two states' parabolas cross 0.81 eV up, which is the classical barrier to capture without light. Any error in HSE06's gap passes into these energies. Stiff modes rule the phonons' mean energy, and far softer ones the atoms' motion, so that Huang–Rhys factor can't be trusted. The electron is taken from its band's edge, though by this method it first traps itself in this crystal, by 0.77 eV, which would lower the zero-phonon line by as much. In our tests in GaN, this method's emission peaks were 0.15 to 0.9 eV too low.", "It didn't settle on every site, so a lower one may have been missed.", "By this method a hole also traps itself in the perfect crystal, by 0.59 eV, so no more than the rest of its depth binds it to the defect.", "These numbers aren't settled, and are only for information. Counted from the valence-band top, the runs put the level (+1/0) at 1.97 eV.", "The size correction reaches 2.6 eV, so the energy at a charge of −3 is less sure. Only the nearest neighbours are listed, so longer bonds may be left out. HSE06 often makes so wide a gap too narrow, by a few tenths of an eV or, in the widest, by over 2 eV, so levels may lie further from one edge or both than is given, and one just inside the true gap may be missed. The edges' error also passes into the formation energies of charged states, and of those with a shallow or localised carrier."]}, "run_times": {"this_property": ["Our DFT code, r²SCAN single point (52 atoms, 3×3×3 k-mesh): 54 s on 4 vCPUs (Intel Xeon).", "Our DFT code, HSE06 single point with band energies (52 atoms, 12 k-points, bands at 2 k-points): 2.2 min on 32 vCPUs (AMD EPYC).", "Our DFT code, r²SCAN single point with band energies (52 atoms, 36 k-points, bands at 4 k-points): 12 s on 16 vCPUs (AMD EPYC).", "Our DFT code, r²SCAN DFPT Γ-point phonons, permittivity and Born charges with their ground state (52 atoms, 3×3×3 k-mesh, further k-points of its own for the field's response): 4.3 min on 16 vCPUs (Intel Xeon).", "pydefect, finite-size charge corrections, 26 runs: 2 to 4 s each on 4 vCPUs, summing to 57 s.", "Its runs, timed or not, include those on the perfect crystal, and any on an element, but not those behind its hull of competing phases."]}}